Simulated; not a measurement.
{"formula": "CaLa2N2", "space_group": "Immm", "property": "orbital make-up of the electronic states", "method": {"name": "r²SCAN, with Löwdin's projections of the states", "program": "our DFT code", "known_error": "In our tests on 61 crystals, our DFT code and VASP agreed within 0.05 eV on a centre and 1 point on a share nine times in ten, but another choice of orbitals often changes a share by 10 to 60% of itself, and typically moves a centre by 0.1 eV, or by 0.3 for an early metal's d and 0.7 for a metal's p."}, "notes": ["Our DFT code projects the states on free atoms' orbitals, made orthogonal by Löwdin's method, and our own script averages over energy, so counts and shares are approximate.", "A shell's centre is the mean energy of the middle 80% of its filled states, over all its element's atoms, and its marks are the means around their 10% and 90% points. Its count includes its share of the bonds, so a formally empty shell has one too.", "What a shell has below the lowest energy that is counted, as in the 2s bands of N, O and F, is left out, so its count can be short.", "Energies are from the Fermi level, and states are counted down to −12 eV. A shell may have gaps between its marks, so its centre is a mean and needn't be a level. Weight in a distant band can pull a mark far out, and the centre too.", "Densities of states are of both spins, and are converged to about 5%, except beside narrow peaks and in dips. Those at the Fermi level are averaged over about 0.1 eV, so beside a steep edge they take in its tail.", "The rest of the states lies in shells that aren't named, such as most elements' outer s, or in no orbital, as between the atoms. Most metals' empty p shells aren't projected on, so their neighbours' counts and shares take in part of that weight.", "The empty d shell of Ca is projected on for the shares, and not for the counts.", "The d shells of Ca and La are wide enough to take in part of the neighbours' states, so their weight in the filled states and at the Fermi level can be too high.", "The f shell of La is empty in the free atom, so its count is mixed in from other states, and its weight in the filled states and at the Fermi level depends much on the projection."], "caution": "The crystal's structure or ground state is in some doubt; see the notes after the results.", "values": {"filled_shells": {"La 5d": {"electrons_per_atom": 1.7, "centre_eV": -2.47, "lower_mark_eV": -3.8, "upper_mark_eV": -0.3}, "La 4f": {"electrons_per_atom": 0.2, "centre_eV": -2.47, "lower_mark_eV": -3.6, "upper_mark_eV": -0.4}, "N 2p": {"electrons_per_atom": 4.1, "centre_eV": -2.93, "lower_mark_eV": -3.8, "upper_mark_eV": -2.3}}, "states_at_the_fermi_level_per_eV_per_atom": 0.36, "mean_states_per_eV_per_atom_in_ranges_from_the_fermi_level": {"−1.5 to 0 eV": 0.26, "−0.3 to 0 eV": 0.31, "0 to 0.3 eV": 0.42, "0 to 1.5 eV": 0.7}, "shares_at_the_fermi_level_percent": {"La 5d": 55, "Ca 3d": 15, "N 2p": 7, "La 4f": 6, "the rest": 17}, "states_at_the_fermi_level_per_eV_per_atom_of_its_element": {"Ca 3d": 0.26, "La 5d": 0.49, "La 4f": 0.054, "N 2p": 0.061}}, "structure": {"cell": {"a": 3.662, "b": 5.413, "c": 11.102}, "sites": [["Ca", "2a", 0, 0, 0], ["La", "4i", 0, 0, 0.3158], ["N", "4j", 0.5, 0, 0.1737]], "relaxed_in": "r²SCAN", "starting_structure": "a calculated one from the Alexandria database"}, "ground_state": {"method": "r²SCAN", "program": "our DFT code", "energy_above_hull_meV_per_atom": 109, "magnetic_order": "ferromagnetic", "kind_of_order_is_decided_in_this_method": false}, "notes_on_the_results": {"notes": ["Within 1.5 eV of the Fermi level the density of states, per eV and atom and averaged over about 0.1 eV, is highest (0.98) at the upper end of that range. Within 1.5 eV of the Fermi level it is lowest (0.033) at the lower end of that range.", "The remaining notes are on the crystal's structure and ground state.", "The magnetic order is undecided, since no order with opposed spins was tried. DFT often gives a metal weak moments that the real one lacks, so this one's may not be real."]}, "run_times": {"this_property": ["Our DFT code, r²SCAN single point with density of states, 2 runs (5 atoms, 10×10×10 k-mesh, 19×19×19 k-mesh for the density of states, spin-polarised): 78 to 84 s each on 16 vCPUs (Intel Xeon).", "Of these, the runs added for the analysis of the shells (methods run: r²SCAN) used 22 vCPU-minutes.", "Of these, the runs added for the analysis of the Fermi level (methods run: r²SCAN) used 21 vCPU-minutes.", "A calculation may also rest on runs that weren't added for it."]}}